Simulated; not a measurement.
{"formula": "Sr3CoTaO7", "space_group": "Fmm2", "property": "effective masses", "method": {"name": "r²SCAN+U without spin–orbit coupling or phonons, as the bare bands' conductivity masses, averaged over each edge's carriers at 300 K", "program": "The DFT code and BoltzTraP2 26.3.1", "known_error": "We have no test on magnets, whose masses depend strongly on the functional and the U."}, "notes": ["A carrier's mass is the harmonic mean over directions.", "The distance to the next band is the least at one k-point, among the states within 0.1 eV of the edge.", "Spin–orbit coupling on its heavy atoms can change the masses markedly.", "The moments are held in their order, which a real crystal may have lost at 300 K. Another order, even of nearly the same energy, can halve or double a heavy mass.", "Values are capped at 50 mₑ. A heavier mass is only rough, and the interpolation's noise can make it far too light.", "The magnetic cell is 4 times as large as the crystal's primitive cell. That folds the bands, so the next band can be the same one, brought from another wavevector.", "These masses can depend strongly on the U, and with the same U two codes differed by a quarter in one of our tests. Real carriers in such a crystal may hop as small polarons, which are left out.", "The remaining notes are on the crystal's structure and ground state.", "In our tests on oxides, the gap in r²SCAN with a U missed measured ones by 0.5 eV on average, and was about as often too wide as too narrow.", "r²SCAN+U can choose the wrong magnetic order, or give one to a crystal that really has none.", "With a U, an order of the d orbitals can distort a crystal far more than it really does."], "caution": "Some of these results are doubtful; see the notes after them.", "structure": {"cell": {"a": 5.523, "b": 5.582, "c": 21.136}, "sites": [["Sr", "4a", 0, 0, 0], ["Sr", "4a", 0, 0, 0.1634], ["Sr", "4a", 0, 0, 0.3737], ["Co", "4a", 0, 0, 0.5776], ["Ta", "4a", 0, 0, 0.7785], ["O", "4a", 0, 0, 0.4838], ["O", "4a", 0, 0, 0.6886], ["O", "4a", 0, 0, 0.8755], ["O", "8b", 0.25, 0.25, 0.0853], ["O", "8b", 0.25, 0.25, 0.2831]], "relaxed_in": "r²SCAN+U (U = 2.3 eV on Co)", "starting_structure": "a calculated one from the Materials Project"}, "values": {"electron_mass_mₑ": 0.46, "electron_masses_by_direction_mₑ": {"along b": 0.3, "along a": 0.31, "along c": "over 50"}, "electron_density_of_states_mass_mₑ": 1.1, "effective_density_of_conduction_states_at_300_K_per_cm3": 3e+19, "distance_to_the_next_conduction_band_of_its_spin_eV": 0.0, "hole_mass_mₑ": 0.75, "hole_masses_by_direction_mₑ": {"along a": 0.43, "along b": 0.6, "along c": "over 50"}, "hole_density_of_states_mass_mₑ": 1.5, "effective_density_of_valence_states_at_300_K_per_cm3": 4.8e+19, "distance_to_the_next_valence_band_of_its_spin_eV": 0.0}, "ground_state": {"method": "r²SCAN+U", "program": "dft", "energy_above_hull_meV_per_atom": 40, "magnetic_order": "antiferromagnetic", "kind_of_order_is_decided_in_this_method": false}, "notes_on_the_results": {"notes": ["Electrons: 0.30 mₑ along b, 0.31 along a and over 10000 along c, with a harmonic mean of 0.46. Their density-of-states mass, with all bands and valleys, is 1.14 mₑ. Two bands of one spin meet at the edge, to within 5 meV.", "Holes: 0.43 mₑ along a, 0.60 along b and 5000 along c, with a harmonic mean of 0.75. Their density-of-states mass, with all bands and valleys, is 1.53 mₑ. Two bands of one spin meet at the edge, to within 5 meV.", "The gap of these bands, 1.00 eV, is well under HSE06's, 1.95, but HSE06 can overstate the gaps of such compounds, so either may be the nearer.", "The remaining notes are on the crystal's structure and ground state.", "The crystal's structure is within 0.1 Å of space group I4mm.", "The crystal's relaxation began in space group P4mm with 24 atoms in the primitive cell, and didn't keep that symmetry.", "Another structure of this formula, one from the Materials Project in space group Aea2, lies 14 meV per atom below the crystal."]}, "run_times": {"this_property": ["r²SCAN+U single point with band energies, 9 runs (48 atoms, 77 k-points, spin-polarised): from 2.5 min (bands at 1 k-point) to 13 min (bands at 160 k-points) on 16 vCPUs, summing to 54 min.", "BoltzTraP2, band interpolation and Boltzmann transport (48 atoms, 12 bands, 403 irreducible k-points): 10 s on 4 vCPUs (AMD EPYC).", "Together these used 14 vCPU-hours."]}}